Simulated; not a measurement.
{"formula": "AgSeF5", "space_group": "Cc", "property": "relaxed structure and formation energy", "method": {"name": "r²SCAN", "program": "dft", "known_error": "On oxides and halides in our tests, it missed measured formation enthalpies by 0.07 eV per atom and volumes by 1% on average. Its competing phases and elements may have used any of our builds. Put on one zero, their energies agreed within 0.13 meV per atom in nine of ten, but about one magnetic run in fifty ended in another state."}, "notes": ["The hull is built from a list of measured and predicted phases of these elements, in the same method. Most of those were relaxed by a learned potential and then loosely by DFT, which in a few left the potential's cell as it was.", "In our tests the cohesive energies of 22 transition metals missed by 0.4 eV per atom on average, and a compound carries its elements' errors in proportion.", "A label such as F1 counts that element's sites, in the structure's order.", "The formation energy is relative to fcc Ag, trigonal Se and F₂ molecules.", "r²SCAN puts Cu's and Ag's filled d levels too high, so such a compound's gap is typically 1 to 2 eV too narrow, and can close."], "caution": "Some of these results are doubtful; see the notes after them.", "values": {"formation_energy_eV_per_atom": -1.614, "energy_above_hull_meV_per_atom": 9, "cohesive_energy_eV_per_atom": 3.01, "band_gap_eV": 4.03, "gap_is_direct": true, "least_direct_gap_eV": 4.03, "density_g_per_cm3": 4.64, "volume_Å3_per_atom": 14.4, "magnetic_order": "none", "dimensions_of_bonding": 3, "is_polar": true, "nearest_neighbours_Å": {"Se–F": 1.72, "Ag–F": 2.43}, "neighbours": {"Ag": "5 F (2 at 2.43, 2 at 2.46 and 1 at 2.53 Å) [3 more F at 2.98 to 3.02 Å]", "Se": "5 F at 1.72 to 1.91 Å", "F1": "1 Se at 1.72 Å", "F2, F3 and F4": "1 Se at 1.84 to 1.87 Å and 1 Ag at 2.43 to 2.53 Å (Se–F–Ag 117 to 134°)", "F5": "1 Se at 1.91 Å and 2 Ag at 2.46 Å"}, "lowest_mixture_of_other_formulas": [{"formula": "SeF4", "space_group": "P2_12_12_1", "share_of_atoms": 0.714, "formation_energy_eV_per_atom": -1.802, "structure_is_from": "the Materials Project"}, {"formula": "AgF", "space_group": "P6_3/mmc", "share_of_atoms": 0.286, "formation_energy_eV_per_atom": -1.159, "structure_is_from": "our own calculations"}], "energy_above_that_mixture_meV_per_atom": 4}, "structure": {"cell": {"a": 7.794, "b": 6.174, "c": 8.667, "beta": 104.75}, "sites": [["Ag", "4a", 0, 0.0406, 0], ["Se", "4a", 0.0019, 0.4643, 0.7516], ["F", "4a", 0.1029, 0.4163, 0.5998], ["F", "4a", 0.0905, 0.2582, 0.2556], ["F", "4a", 0.2174, 0.3666, 0.8802], ["F", "4a", 0.3134, -0.05, 0.082], ["F", "4a", 0.4385, 0.3338, 0.222]], "relaxed_in": "r²SCAN", "before_relaxation": {"source": "a calculated one from the Alexandria database", "space_group": "Cc", "cell": {"a": 8.602, "b": 6.905, "c": 8.704, "beta": 109.83}, "sites": [["Ag", "4a", 0, 0.0229, 0], ["Se", "4a", 0.0102, 0.4472, 0.7248], ["F", "4a", 0.0666, 0.3839, 0.5536], ["F", "4a", 0.0691, 0.299, 0.1955], ["F", "4a", 0.2324, 0.3937, 0.847], ["F", "4a", 0.2994, 0.0056, 0.0678], ["F", "4a", 0.4661, 0.3311, 0.2302]]}}, "notes_on_the_results": {"notes": ["DFT reaches this structure both by itself and after a learned potential has taken the relaxation's first steps. Its relaxation looked for no distortion of lower symmetry, except any that an order of spins or orbitals brings. A separate calculation of its harmonic phonons, in the same method, gave an imaginary mode. That may mean that the crystal would distort at 0 K. These values are for the structure as given.", "The crystal's relaxation moved far from the starting structure.", "Through its 5 F, Ag shares corners with 2 Ag (Ag–F–Ag 125°) and 5 Se. Through its 5 F, Se shares corners with 5 Ag.", "The crystal lies 9 meV per atom above another structure of this formula, one built by analogy with a form of TlTeF₅, in space group Pnma. That structure has a formation energy of −1.623 eV per atom and 14.2 Å³ per atom, and is listed with 28 atoms in its primitive cell. On its own mesh of k-points, that structure's gap is 3.9 eV in r²SCAN.", "The AgF in the mixture lies 20 meV per atom below a measured form, which is in space group Fm-3m (COD 9008598).", "No moments survive from a start with parallel spins.", "The band gap is direct, at the zone-boundary point k = (0.5, 0.5, 0). Here k is in the reciprocal axes of the conventional cell."]}, "run_times": {"relaxation_and_ground_state": ["The learned potential PET-MAD, first guess at the structure, which DFT may not use (14 atoms): 16 s on 4 vCPUs (AMD EPYC).", "r²SCAN single point, 3 runs (14 atoms): from 13 s (48 k-points, spin-polarised) to 17 s (200 k-points) on 4 vCPUs (AMD EPYC), summing to 43 s.", "r²SCAN relaxation, 3 runs (14 atoms): from 10 s (30 k-points, 2 steps) to 39 s (48 k-points, 11 steps) on 4 vCPUs (AMD EPYC), summing to 82 s.", "r²SCAN single point with band energies (14 atoms, 48 k-points, bands at 108 k-points): 13 s on 16 vCPUs (AMD EPYC).", "r²SCAN single point with band energies (14 atoms, 48 k-points, bands at 38 k-points): 11 s on 4 vCPUs (AMD EPYC).", "Together these used 14 vCPU-minutes."]}}